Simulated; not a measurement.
{"formula": "Ca2ZrTiGe2O10", "space_group": "P-1", "property": "lattice thermal conductivity", "of": {"temperature_K": 300}, "method": {"name": "the phonons' Boltzmann equation with three-phonon, four-phonon and isotope scattering, and wave-like tunnelling between branches, on forces from r²SCAN", "program": "The DFT code, phono3py 4.13 and FourPhonon 1.3, with our own scripts for the force constants", "known_error": "In our test of r²SCAN near 300 K on 44 crystals that are bonded in three dimensions, it lay typically 13% above single crystals' measured values and 50% above polycrystals', and one in ten was off by a factor of 2."}, "notes": ["Zr and Ti are ordered here on sites with like surroundings, over which a real sample may mix them at random. The conductivity is the ordered model's. Scattering by disorder is left out, so the disordered alloy's may be several times lower, above all where it mixes unlike masses.", "The conductivity is a mean over directions, for the perfect lattice as it is at 0 K, whether or not that survives to this temperature.", "The force constants were fitted to the forces in 142 randomly displaced supercells, with Born charges found by perturbation theory with r²SCAN.", "The strongest bonds set the cubic forces' share, which says little of a loosely held atom.", "The carriers' medians are weighted by the heat that each mode carries, and that of the free path needn't be the product of the other two. These medians follow whichever modes still carry the heat, so more scattering can raise them.", "Branches are counted from the lowest at each wavevector.", "The phonons' mesh has 441 wavevectors, and a listed mode's share of the heat is that of all its equivalent wavevectors together. The modes nearest Γ also stand for the longer waves that the mesh misses, so their shares, and those of the lowest frequencies, depend on the mesh.", "Tunnelling between branches is in the conductivity, and is left out of the shares of the heat and of the medians.", "An element's sites are numbered in the order in which the structure lists them.", "Wavevectors q are in the reciprocal axes of the conventional cell.", "The remaining notes are on the crystal's structure and ground state.", "In a wide-gap oxide of Ti, V, Nb, Ta, Mo or W, the gap in r²SCAN is typically 0 to 15% below the measured edge of absorption, by our tests."], "values": {"conductivity_W_per_m_K": 3.2, "conductivity_by_axis_W_per_m_K": {"a": 3.1, "b": 3.5, "c": 2.9}, "principal_conductivities_W_per_m_K": [2.5, 3.3, 3.8], "isotopically_pure_conductivity_W_per_m_K": 3.2, "conductivity_in_100_nm_grains_W_per_m_K": 2.7, "conductivity_by_axis_within_one_100_nm_grain_W_per_m_K": {"a": 2.6, "b": 2.9, "c": 2.5}, "frequency_below_which_heat_is_carried_in_100_nm_grains_cm-1": {"50%": 96, "90%": 418}, "percent_of_heat_by_the_lowest_three_branches_in_100_nm_grains": 53, "lattice_thermal_diffusivity_mm2_per_s": 1.3, "isochoric_heat_capacity_MJ_per_m3_K": 2.47, "heat_carriers": {"median_free_path_nm": 11, "median_speed_km_per_s": 3.3, "median_lifetime_ps": 3.4, "percent_of_heat_capacity_that_carries_half_the_heat": 0.91}, "frequency_below_which_heat_is_carried_cm-1": {"50%": 74, "90%": 353}, "percent_of_heat_by_frequency_cm-1": {"0 to 100": 60, "100 to 200": 19, "200 to 300": 9, "300 to 400": 3, "400 to 500": 3, "500 to 600": 3, "over 600": 3}, "percent_of_heat_by_branch": {"1": 16, "2": 25, "3": 21, "4": 2, "5": 2, "6": 2, "7 to 48": 32}, "modes_that_carry_the_most_heat": [{"branch": 3, "at": "q = (0, 0, 1/7)", "equivalent_wavevectors": 2, "frequency_cm-1": 46, "speed_km_per_s": 6.1, "lifetime_ps": 16, "percent_of_heat": 3.3}, {"branch": 1, "at": "q = (0, 0, 1/7)", "equivalent_wavevectors": 2, "frequency_cm-1": 25, "speed_km_per_s": 3.8, "lifetime_ps": 32, "percent_of_heat": 2.6}, {"branch": 3, "at": "q = (1/9, −1/7, 0)", "equivalent_wavevectors": 2, "frequency_cm-1": 73, "speed_km_per_s": 7.3, "lifetime_ps": 6.8, "percent_of_heat": 2.6}, {"branch": 2, "at": "q = (0, 0, 1/7)", "equivalent_wavevectors": 2, "frequency_cm-1": 30, "speed_km_per_s": 4.5, "lifetime_ps": 22, "percent_of_heat": 2.5}, {"branch": 3, "at": "q = (0, 1/7, −1/7)", "equivalent_wavevectors": 2, "frequency_cm-1": 64, "speed_km_per_s": 6.5, "lifetime_ps": 8.2, "percent_of_heat": 2.4}, {"branch": 2, "at": "q = (1/9, 0, −1/7)", "equivalent_wavevectors": 2, "frequency_cm-1": 33, "speed_km_per_s": 4.1, "lifetime_ps": 22, "percent_of_heat": 2.2}, {"branch": 3, "at": "q = (1/9, 0, 0)", "equivalent_wavevectors": 2, "frequency_cm-1": 53, "speed_km_per_s": 7.2, "lifetime_ps": 6.6, "percent_of_heat": 2.0}, {"branch": 2, "at": "q = (1/9, 0, 0)", "equivalent_wavevectors": 2, "frequency_cm-1": 32, "speed_km_per_s": 4.2, "lifetime_ps": 18, "percent_of_heat": 1.9}], "heat_capacity_weighted_anharmonic_linewidth_percent_of_frequency": 3.2, "cubic_forces_at_classical_thermal_displacements_percent_of_harmonic": 15, "four_phonon_percent_of_heat_carrying_phonons_scattering": 14, "tunnelling_percent_of_conductivity": 19}, "structure": {"cell": {"a": 5.479, "b": 5.728, "c": 7.316, "alpha": 104.93, "beta": 101.63, "gamma": 107.1}, "sites": [["Ca", "2i", 0.3356, 0.6772, 0.7063], ["Zr", "1a", 0, 0, 0], ["Ti", "1b", 0, 0, 0.5], ["Ge", "2i", 0.3248, 0.6865, 0.2538], ["O", "2i", 0.0921, 0.9405, 0.7389], ["O", "2i", 0.0769, 0.6773, 0.3764], ["O", "2i", 0.2855, 0.3766, 0.1091], ["O", "2i", 0.3187, 0.8858, 0.1101], ["O", "2i", 0.3821, 0.2315, 0.55]], "relaxed_in": "r²SCAN", "starting_structure": "a calculated one from the Materials Project"}, "ground_state": {"method": "r²SCAN", "program": "dft", "energy_above_hull_meV_per_atom": 5, "magnetic_order": "none"}, "notes_on_the_results": {"notes": ["The direction of the lowest principal value lies 36° from c.", "The conductivity would be 14% higher without four-phonon scattering, and unchanged in the relaxation-time approximation.", "Our own correction for the longest sound waves, which phono3py's mesh samples poorly, gives 12% of the conductivity.", "The grains' walls are taken to scatter every phonon. The conductivity in grains includes 0.62 W/(m K) of tunnelling, which was calculated again with the walls' scattering added to the modes' widths. The values by axis within one grain include tunnelling.", "Tunnelling isn't calculated again for the mean values without four-phonon scattering and with one isotope of each element, but is held at 0.61 W/(m K).", "By the fitted force constants, the lowest optical mode at Γ is 109 cm⁻¹, with 54% of its kinetic energy on O (18% on O3 and 15% on O5), 26% on Ca and 20% on Ge; and the lowest mode of the waves that double the cell, at q = (1/2, 0, 0), is 52 cm⁻¹, with 33% of its kinetic energy on Ca, 32% on Zr and 18% on O. A mode can be low because its atoms are heavy, so these shares needn't show which atom is held most loosely.", "A separate calculation of its harmonic spectrum, by frozen waves, found no imaginary mode at its own wavevectors."]}, "run_times": {"this_property": ["Drawing of randomly displaced supercells: 3 s on 4 vCPUs (Intel Xeon).", "r²SCAN single point, 106 runs: from 8 s (80 atoms, 4 k-points) to 23 s (64 atoms, 2×2×2 k-mesh) on 16 vCPUs (AMD EPYC), summing to 23 min.", "r²SCAN single point, 40 runs: from 12 s (48 atoms, 6 k-points) to 24 s (48 atoms, 2×2×2 k-mesh) on 4 vCPUs (AMD EPYC), summing to 12 min.", "r²SCAN DFPT permittivity and Born charges with their ground state (16 atoms, 60 k-points, further k-points of its own for the field's response): 24 s on 16 vCPUs (AMD EPYC).", "phono3py and FourPhonon, phonon Boltzmann transport with three-phonon scattering and randomly sampled four-phonon processes, after a fit of force constants to given forces (16 atoms, 441 three-phonon q-points): 11 min on 16 vCPUs (AMD EPYC).", "Together these used 10 vCPU-hours."]}}